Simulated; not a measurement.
{"formula": "Sr3Rh4As4", "space_group": "Pmmm", "property": "Bader charges", "method": {"name": "r²SCAN, with Bader's analysis of the density", "program": "our DFT code", "known_error": "In our tests on over 100 crystals, our DFT code's and VASP's mean charges of an element differed by 0.01 e in the median, and by about 0.3 e at most, in perchlorates, where our DFT code's match a calculation with all the electrons."}, "notes": ["Sites are numbered by element in the order of the structure's list, and are given only where an element's atoms differ by 0.05 e or more.", "A Bader charge is not an oxidation state: in a salt it's usually smaller, and in an alloy it also counts how the atoms share the space.", "Our own script averages the atoms' charges, and gives any maximum of the density on a bond between two like atoms of a non-metal or metalloid to those atoms.", "Electrons between the atoms, as in an electride, count as an atom's unless the density has a maximum there."], "values": {"mean_charges_e": {"Sr": 1.41, "Rh": -0.51, "As": -0.54}, "charges_of_unlike_sites_e": {"Rh1": -0.32, "Rh2": -0.3, "Rh3": -0.72, "As1": -0.41, "As2": -0.67}, "mean_basin_volumes_Å3": {"Sr": 17.7, "Rh": 21.7, "As": 22.1}}, "structure": {"cell": {"a": 4.188, "b": 4.305, "c": 12.649}, "sites": [["Sr", "1a", 0, 0, 0], ["Sr", "2s", 0.5, 0, 0.2994], ["Rh", "1c", 0, 0, 0.5], ["Rh", "1h", 0.5, 0.5, 0.5], ["Rh", "2r", 0, 0.5, 0.1925], ["As", "2r", 0, 0.5, 0.3853], ["As", "2t", 0.5, 0.5, 0.1047]], "relaxed_in": "r²SCAN", "starting_structure": "a calculated one from the Open Quantum Materials Database"}, "ground_state": {"method": "r²SCAN", "program": "our DFT code", "energy_above_hull_meV_per_atom": 56, "magnetic_order": "none"}, "run_times": {"this_property": ["Our DFT code, r²SCAN single point with Bader charges (11 atoms, 378 k-points): 47 s on 4 vCPUs (AMD EPYC)."]}}